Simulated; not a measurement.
{"series": "The resistivity of N between the sites in conductors for wiring (those whose own defects typically add over 60 µΩ·cm per at.%)", "what_changes": "the conductor, and the site in a compound", "about": "These values are gathered from the members' own records, and the series may have further members that aren't given here. A pair of members is compared in the methods that have both. The methods disagree on it if two put it in opposite orders, each by more than any stated margin, and it's otherwise too close to tell if one is within that margin. Signs are counted likewise. A percentage is null where the mean size is within the margin. Agreement between methods doesn't show that they're right.", "quantities": [{"quantity": "the added resistivity in the dilute limit, in µΩ·cm per at.%, as a mean over directions", "methods_and_checks": ["The cold residual resistivity of a lone relaxed defect, by plane-wave PAW DFT, with no spin–orbit coupling. This method passed its lab check on elemental metals. The main method differed from the measured residual resistivities of 67 solutes and vacancies, in 12 elemental metals, by 30% on average, where our limit for passing is 35%. The 6 vacancies were off by a factor of 1.6 on average (5 too high), and the 12 solutes in cobalt by a factor of 1.6 on average (11 too low). The worst was a magnetic solute, too low by a factor of 4.9 in r²SCAN, but within a quarter in three other functionals. The main method differed from 6 less certain values, among them Ru's only two, by a factor of 2.3 on average. We found no measurement for Rh, Ir or a compound."], "members": [{"member": "CoSi: N between the sites", "r²SCAN": 802.0, "PBEsol": 1120.0, "RPBE": 1080.0}, {"member": "MoSi2: N between the sites", "note": "Defects add very much in this crystal, as they do in semimetals. The value is only the slope at vanishing concentration, with the pure, cold crystal's Fermi level. A whole at.% would shift and blur the bands, and may add far less, as it may at room temperature.", "r²SCAN": 122.0, "PBEsol": 105.0, "RPBE": 109.0, "LAK": 144.0}, {"member": "Al3Nb: N between the sites", "note": "Its final runs have a smearing of 0.03 eV, in place of our usual 0.1, unless this note says otherwise. Defects add very much in this crystal, as they do in semimetals. The value is only the slope at vanishing concentration, with the pure, cold crystal's Fermi level. A whole at.% would shift and blur the bands, and may add far less, as it may at room temperature.", "r²SCAN": 104.0, "PBEsol": 95.1, "RPBE": 88.7, "LAK": 99.1}, {"member": "RhSi: N between the sites", "note": "Defects add very much in this crystal, as they do in semimetals. The value is only the slope at vanishing concentration, with the pure, cold crystal's Fermi level. A whole at.% would shift and blur the bands, and may add far less, as it may at room temperature.", "r²SCAN": 303.0, "PBEsol": 300.0, "RPBE": 312.0, "LAK": 315.0}, {"member": "TiSi: N between the sites", "note": "Defects add very much in this crystal, as they do in semimetals. The value is only the slope at vanishing concentration, with the pure, cold crystal's Fermi level. A whole at.% would shift and blur the bands, and may add far less, as it may at room temperature.", "r²SCAN": 79.9, "PBEsol": 73.2, "RPBE": 76.4, "LAK": 82.9}, {"member": "VSi2: N between the sites", "note": "Defects add very much in this crystal, as they do in semimetals. The value is only the slope at vanishing concentration, with the pure, cold crystal's Fermi level. A whole at.% would shift and blur the bands, and may add far less, as it may at room temperature.", "r²SCAN": 54.6, "PBEsol": 48.9, "RPBE": 51.0, "LAK": 58.5}, {"member": "WSi2: N between the sites", "note": "Defects add very much in this crystal, as they do in semimetals. The value is only the slope at vanishing concentration, with the pure, cold crystal's Fermi level. A whole at.% would shift and blur the bands, and may add far less, as it may at room temperature.", "r²SCAN": 92.1, "PBEsol": 81.8, "RPBE": 83.4, "LAK": 97.8}, {"member": "Al3Ta: N between the sites", "note": "Defects add very much in this crystal, as they do in semimetals. The value is only the slope at vanishing concentration, with the pure, cold crystal's Fermi level. A whole at.% would shift and blur the bands, and may add far less, as it may at room temperature. Spin–orbit coupling, which these values lack, raises the small cell's by 63%.", "r²SCAN": 46.1, "PBEsol": 37.5, "RPBE": 33.5, "LAK": 36.8}, {"member": "Al3V: N between the sites", "note": "Its final runs have a smearing of 0.03 eV, in place of our usual 0.1, unless this note says otherwise. Defects add very much in this crystal, as they do in semimetals. The value is only the slope at vanishing concentration, with the pure, cold crystal's Fermi level. A whole at.% would shift and blur the bands, and may add far less, as it may at room temperature. The small cell's value is 28% higher, so the large one's may not have converged. In r²SCAN, PBEsol and LAK the program warns that the defect's disturbance fills the supercell.", "r²SCAN": 564.0, "PBEsol": 338.0, "RPBE": 401.0, "LAK": 691.0}, {"member": "Al5W: N between the sites", "note": "Defects add very much in this crystal, as they do in semimetals. The value is only the slope at vanishing concentration, with the pure, cold crystal's Fermi level. A whole at.% would shift and blur the bands, and may add far less, as it may at room temperature.", "r²SCAN": 12.6, "PBEsol": 12.9, "RPBE": 12.9, "LAK": 13.0}, {"member": "Al6Re: N between the sites", "note": "Defects add very much in this crystal, as they do in semimetals. The value is only the slope at vanishing concentration, with the pure, cold crystal's Fermi level. A whole at.% would shift and blur the bands, and may add far less, as it may at room temperature.", "r²SCAN": 45.3, "PBEsol": 44.9, "RPBE": 46.1, "LAK": 45.9}, {"member": "Al8Mo3: N between the sites", "note": "Defects add very much in this crystal, as they do in semimetals. The value is only the slope at vanishing concentration, with the pure, cold crystal's Fermi level. A whole at.% would shift and blur the bands, and may add far less, as it may at room temperature. The small cell's value is 42% lower, so the large one's may not have converged. In r²SCAN, PBEsol, RPBE and LAK the program warns that the defect's disturbance fills the supercell.", "r²SCAN": 6180.0, "PBEsol": 6110.0, "RPBE": 6580.0, "LAK": 6750.0}, {"member": "FeSi2 (α phase, with no vacancies): N between the sites"}, {"member": "HfSi: N between the sites", "note": "Defects add very much in this crystal, as they do in semimetals. The value is only the slope at vanishing concentration, with the pure, cold crystal's Fermi level. A whole at.% would shift and blur the bands, and may add far less, as it may at room temperature. Spin–orbit coupling, which these values lack, raises the small cell's by 57%.", "r²SCAN": 71.6, "PBEsol": 68.1, "RPBE": 69.9, "LAK": 71.2}, {"member": "PtAl: N between the sites", "note": "Defects add very much in this crystal, as they do in semimetals. The value is only the slope at vanishing concentration, with the pure, cold crystal's Fermi level. A whole at.% would shift and blur the bands, and may add far less, as it may at room temperature. In r²SCAN, PBEsol and LAK the program warns that the defect's disturbance fills the supercell.", "r²SCAN": 142.0, "PBEsol": 140.0, "RPBE": 92.3, "LAK": 148.0}, {"member": "RhSi (B20): N between the sites", "note": "Defects add very much in this crystal, as they do in semimetals. The value is only the slope at vanishing concentration, with the pure, cold crystal's Fermi level. A whole at.% would shift and blur the bands, and may add far less, as it may at room temperature. The small cell's value is 28% lower, so the large one's may not have converged.", "r²SCAN": 449.0, "PBEsol": 429.0, "RPBE": 405.0, "LAK": 455.0}, {"member": "Ti3Al: N between the sites"}, {"member": "Ti5Si3: N between the sites", "note": "Defects add very much in this crystal, as they do in semimetals. The value is only the slope at vanishing concentration, with the pure, cold crystal's Fermi level. A whole at.% would shift and blur the bands, and may add far less, as it may at room temperature. The small cell's value is 16% higher, so the large one's may not have converged.", "r²SCAN": 17.4, "PBEsol": 17.0, "RPBE": 17.4, "LAK": 17.9}]}]}